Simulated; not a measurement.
{"formula": "BaCu2Se2", "space_group": "Pnma", "property": "electronic permittivity and Born charges", "method": {"name": "HSE06 perturbation theory, with the ions held, on the structure from r²SCAN", "program": "dft", "known_error": "In our tests of HSE06 on 19 crystals without moments, the electronic permittivity was typically 2% from the measured one, and at worst 35% too low."}, "notes": ["Those differ slightly, which adds to the error of any difference between the runs, and can by itself fail a check.", "The structure's stability wasn't tested in HSE06.", "The remaining notes are on the crystal's structure and ground state.", "r²SCAN puts Cu's and Ag's filled d levels too high, so such a compound's gap is typically 0.6 to 1.1 eV too narrow, and can close."], "caution": "Some of these results are doubtful; see the notes after them.", "values": {"electronic_permittivity": null, "refractive_index": null, "principal_refractive_indices": null, "birefringence": null, "reflectance_below_the_gap": null, "electronic_polarisability_Å3_per_formula_unit": null, "electronic_permittivity_tensor": null, "born_charges_e": null}, "structure": {"cell": {"a": 9.576, "b": 4.198, "c": 10.783}, "sites": [["Ba", "4c", 0.2414, 0.25, 0.1772], ["Cu", "4c", 0.0555, 0.25, 0.8885], ["Cu", "4c", 0.0783, 0.25, 0.4572], ["Se", "4c", 0.341, 0.25, 0.4608], ["Se", "4c", 0.4788, 0.25, 0.8309]], "relaxed_in": "r²SCAN", "starting_structure": "a measured one from the Crystallography Open Database"}, "ground_state": {"method": "r²SCAN", "program": "dft", "energy_above_hull_meV_per_atom": 1, "magnetic_order": "none"}, "notes_on_the_results": {"notes": ["The numbers that follow are only as calculated, and are too unsure to count as results. The response to a field didn't converge with the k-points of our usual mesh, and no finer one was run.", "Electronic permittivity ε∞, with the ions held: 7.10 along a, 7.36 along b and 7.86 along c, with a mean of 7.44. Well below the gap and above the vibrations, the mean gives a refractive index of 2.727, and the birefringence is 0.138.", "Born charges in e, as means over directions: Ba +2.93 (principal values +2.64, +2.87 and +3.27), Cu1 +0.92 (principal values +0.65, +0.93 and +1.18), Cu2 +0.95 (principal values +0.75, +1.01 and +1.10), Se1 −2.40 (principal values −2.69, −2.36 and −2.15), Se2 −2.40 (principal values −2.68, −2.53 and −2.01).", "Where the gap without exact exchange is narrow or closed, as it is here, HSE06's electronic permittivity can be far off.", "The remaining notes are on the crystal's structure and ground state.", "An estimate puts this formula's other structure higher. It rests on a stored DFT result in the DFT code's r²SCAN+D3, shifted by a fit to the scale of the DFT code's r²SCAN. Only the shift depends on a structure that a learned potential relaxed."]}, "run_times": {"this_property": ["HSE06 single point (20 atoms, 20 k-points): 44 s on 16 vCPUs (AMD EPYC).", "HSE06 DFPT permittivity and Born charges with their ground state (20 atoms, 20 k-points): 34 min on 32 vCPUs (AMD EPYC).", "r²SCAN DFPT permittivity and Born charges with their ground state (20 atoms, 20 k-points): 3.8 min on 16 vCPUs (AMD EPYC).", "r²SCAN DFPT permittivity and Born charges with their ground state (20 atoms, 60 k-points, 220-point k-mesh for the density and further k-points of its own for the field's response): 8.2 min on 16 vCPUs (AMD EPYC).", "Together these used 21 vCPU-hours."]}}